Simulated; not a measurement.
{"formula": "CuBS2", "space_group": "I-42d", "property": "Seebeck coefficient against doping and temperature", "of": {"carriers": "holes"}, "method": {"name": "Boltzmann equation at a constant relaxation time, on HSE06's bands with spin–orbit coupling, as our own script fitted them to its levels and r²SCAN's", "program": "The DFT code and BoltzTraP2 26.3.1", "known_error": "In our only tests with gaps over 1 eV in r²SCAN, on three oxides and TiCoSb, whose gaps reach 2.2 eV, it fell short of all 14 measured coefficients, typically by a third."}, "notes": ["BoltzTraP2 interpolated the bands from 148 k-points that symmetry leaves distinct, and misses further points near the edges by about 1 meV.", "Each mass is that of one parabolic band with as many holes and the same conductivity or Seebeck coefficient.", "The values without an axis are for grains of all orientations side by side.", "While one sign of carrier conducts, the coefficient depends on how the relaxation time changes with energy, and not on its length. The second set of values has scattering in proportion to the density of states, which in doped crystals missed measurements by more, nearly always falling short, and sometimes had the wrong sign.", "Doping only moves the Fermi level in the static crystal's bands, which is crude at 10²¹ per cm³. Phonon drag and polarons are left out, and whether the crystal can be so doped or so heated isn't calculated.", "The remaining notes are on the crystal's structure and ground state.", "r²SCAN puts Cu's and Ag's filled d levels too high, so such a compound's gap is typically 0.6 to 1.1 eV too narrow, and can close."], "values": {"net_doping_per_cm3": [1e+18, 1e+19, 1e+20, 1e+21], "seebeck_coefficient_microvolt_per_K": {"300 K": [486, 296, 154, 92], "600 K": [666, 470, 290, 156], "900 K": [760, 562, 369, 196]}, "seebeck_coefficient_with_scattering_by_density_of_states_microvolt_per_K": {"300 K": [388, 199, 56, 0], "600 K": [518, 322, 143, 36], "900 K": [611, 413, 223, 79]}, "seebeck_coefficient_by_axis_microvolt_per_K": {"a": {"300 K": [498, 308, 160, 93], "600 K": [675, 478, 296, 159], "900 K": [765, 567, 374, 200]}, "c": {"300 K": [466, 277, 141, 89], "600 K": [649, 453, 276, 149], "900 K": [747, 549, 357, 188]}}, "conductivity_over_relaxation_time_1e18_per_ohm_m_s": {"300 K": [0.034, 0.34, 3.0, 24], "600 K": [0.027, 0.26, 2.5, 21], "900 K": [0.021, 0.21, 2.1, 19]}, "conductivity_over_relaxation_time_by_axis_1e18_per_ohm_m_s": {"a": {"300 K": [0.032, 0.31, 3.0, 24], "600 K": [0.027, 0.27, 2.6, 22], "900 K": [0.022, 0.22, 2.2, 20]}, "c": {"300 K": [0.039, 0.38, 3.0, 22], "600 K": [0.026, 0.26, 2.4, 19], "900 K": [0.019, 0.19, 1.9, 16]}}, "fermi_level_below_the_valence_band_top_eV": {"300 K": [-0.07, -0.01, 0.07, 0.21], "600 K": [-0.23, -0.11, 0.01, 0.17], "900 K": [-0.44, -0.26, -0.08, 0.13]}, "conductivity_mass_in_electron_masses": {"300 K": [0.82, 0.84, 0.94, 1.2], "600 K": [1.1, 1.1, 1.1, 1.3], "900 K": [1.3, 1.3, 1.4, 1.5]}, "seebeck_mass_in_electron_masses": {"300 K": [0.94, 0.99, 1.4, 3.2], "600 K": [1.9, 1.9, 2.2, 3.2], "900 K": [2.6, 2.6, 2.7, 3.1]}, "highest_power_factor_over_relaxation_time_1e10_W_per_m_K2_s": {"300 K": 20, "600 K": 51, "900 K": 71}, "doping_at_that_power_factor_per_cm3": {"300 K": 1e+21, "600 K": 1e+21, "900 K": 1e+21}, "seebeck_coefficient_at_that_power_factor_microvolt_per_K": {"300 K": 92, "600 K": 156, "900 K": 196}, "with_a_coefficient_of_at_least_100_microvolt_per_K": {"highest_power_factor_over_relaxation_time_1e10_W_per_m_K2_s": {"300 K": 16}, "doping_at_that_power_factor_per_cm3": {"300 K": 6e+20}, "seebeck_coefficient_at_that_power_factor_microvolt_per_K": {"300 K": 100}}, "gap_of_these_bands_eV": 2.76}, "structure": {"cell": {"a": 4.988, "c": 9.041}, "sites": [["Cu", "4a", 0, 0, 0], ["B", "4b", 0, 0, 0.5], ["S", "8d", 0.303, 0.25, 0.125]], "relaxed_in": "r²SCAN", "starting_structure": "a calculated one from the Materials Project"}, "ground_state": {"method": "r²SCAN", "program": "dft", "energy_above_hull_meV_per_atom": 0, "magnetic_order": "none"}, "notes_on_the_results": {"notes": ["The bands are r²SCAN's, corrected by a fit to HSE06's own levels at 43 k-points. Near the edges the fit misses a point that is left out of it by about 2 meV, on average.", "The bands have a gap of 2.76 eV, against a gap of 1.95 eV in r²SCAN with spin–orbit coupling.", "Within 0.3 eV of their top, the valence bands have maxima at Γ (one valley), at a point near k = (0.62, 0, 0) (4 valleys, 0.23 eV lower) and at Γ (one valley, shared by 2 bands, 0.29 eV lower). Here k is in the reciprocal axes of the conventional cell. Valleys with a barrier of under 15 meV between them count as one.", "The highest power factor is sought among the dopings of 10¹⁷ to 10²¹ per cm³ that give the coefficient the carriers' own sign, and leave the Fermi level within 0.5 eV of the gap. At 300, 600 and 900 K it is still rising at one of those limits. At 300 K its coefficient is under 100 μV/K in size, so the carriers' own conduction of heat would leave a poor thermoelectric."]}, "run_times": {"this_property": ["r²SCAN+SOC single point with band energies, 2 runs (8 atoms, 75 k-points): 16 s (bands at 48 k-points) and 21 s (bands at 97 k-points) on 16 vCPUs.", "r²SCAN+SOC single point with band energies, 3 runs (8 atoms, 75 k-points): from 14 s (bands at 12 k-points) to 34 s (bands at 9 k-points) on 4 vCPUs, summing to 66 s.", "Gaussian-process model of a hybrid's correction to the bands, 3 runs: 2 s each on 4 vCPUs (Intel Xeon), summing to 6 s.", "HSE06+SOC single point with band energies, 2 runs (8 atoms, 75 k-points, light settings): 5.0 min (bands at 18 k-points) and 5.7 min (bands at 13 k-points) on 16 vCPUs (AMD EPYC).", "BoltzTraP2, band interpolation and Boltzmann transport (8 atoms, 16 bands, 148 irreducible k-points): 10 s on 4 vCPUs (Intel Xeon).", "BoltzTraP2, band interpolation and search for valleys (8 atoms, 16 bands, 148 irreducible k-points): 3 s on 4 vCPUs (Intel Xeon).", "Together these used 3.1 vCPU-hours."]}}